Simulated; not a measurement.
{"formula": "Fe3Pt13", "space_group": "Amm2", "property": "orbital make-up of the electronic states", "method": {"name": "r²SCAN, with Löwdin's projections of the states", "program": "our DFT code", "known_error": "In our tests on 61 crystals, our DFT code and VASP agreed within 0.05 eV on a centre and 1 point on a share nine times in ten, but another choice of orbitals often changes a share by 10 to 60% of itself, and typically moves a centre by 0.1 eV, or by 0.3 for an early metal's d and 0.7 for a metal's p."}, "notes": ["Our DFT code projects the states on free atoms' orbitals, made orthogonal by Löwdin's method, and our own script averages over energy, so counts and shares are approximate.", "A shell's centre is the mean energy of the middle 80% of its filled states, over all its element's atoms, and its marks are the means around their 10% and 90% points. Its count includes its share of the bonds, so a formally empty shell has one too.", "Energies are from the Fermi level, and states are counted down to −12 eV. A shell may have gaps between its marks, so its centre is a mean and needn't be a level. Weight in a distant band can pull a mark far out, and the centre too.", "Densities of states are of both spins, and are converged to about 5%, except beside narrow peaks and in dips. Those at the Fermi level are averaged over about 0.1 eV, so beside a steep edge they take in its tail.", "The rest of the states lies in shells that aren't named, such as most elements' outer s, or in no orbital, as between the atoms. Most metals' empty p shells aren't projected on, so their neighbours' counts and shares take in part of that weight.", "These states are calculated without spin–orbit coupling, which would split Pt 5d.", "The remaining notes are on the crystal's structure and ground state.", "r²SCAN puts the magnetic metals Cr, Fe and Co too low in energy beside many of their compounds, so one that has been made can seem unstable, most of all where that element is among its competing phases.", "r²SCAN can give a metal moments that are too large, or that the real one lacks, and can choose the wrong order."], "structure": {"cell": {"a": 5.512, "b": 9.117, "c": 9.503}, "sites": [["Fe", "2a", 0, 0, 0], ["Fe", "4c", 0.2467, 0, 0.2535], ["Pt", "2a", 0, 0, 0.4978], ["Pt", "2b", 0.5, 0, 0.014], ["Pt", "2b", 0.5, 0, 0.4958], ["Pt", "4c", 0.249, 0, 0.757], ["Pt", "4d", 0, 0.2441, 0.3355], ["Pt", "4e", 0.5, 0.2428, 0.3344], ["Pt", "8f", 0.2467, 0.2399, 0.0859]], "relaxed_in": "r²SCAN", "starting_structure": "a calculated one from the Alexandria database"}, "values": {"filled_shells": {"Fe 3d": {"electrons_per_atom": 6.4, "centre_eV": -3.78, "lower_mark_eV": -5.8, "upper_mark_eV": -1.2}, "Pt 5d": {"electrons_per_atom": 9.0, "centre_eV": -3.5, "lower_mark_eV": -6.2, "upper_mark_eV": -0.8}}, "states_at_the_fermi_level_per_eV_per_atom": 0.78, "mean_states_per_eV_per_atom_in_ranges_from_the_fermi_level": {"−1.5 to 0 eV": 1.14, "−0.3 to 0 eV": 0.9, "0 to 0.3 eV": 0.77, "0 to 1.5 eV": 0.78}, "shares_at_the_fermi_level_percent": {"Pt 5d": 75, "Fe 3d": 13, "the rest": 12}, "states_at_the_fermi_level_per_eV_per_atom_of_its_element": {"Fe 3d": 0.55, "Pt 5d": 0.72}}, "ground_state": {"method": "r²SCAN", "program": "our DFT code", "energy_above_hull_meV_per_atom": 96, "magnetic_order": "ferromagnetic"}, "notes_on_the_results": {"notes": ["Within 1.5 eV of the Fermi level the density of states, per eV and atom and averaged over about 0.1 eV, is highest (1.36) at −0.95 eV. Within 1.5 eV of the Fermi level it is lowest (0.54) at the upper end of that range."]}, "run_times": {"this_property": ["Our DFT code, r²SCAN single point with density of states (16 atoms, 252 k-points, 1,200-point k-mesh for the density of states, spin-polarised): 4.6 min on 16 vCPUs (AMD EPYC)."]}}